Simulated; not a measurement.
{"formula": "TaTeO5", "space_group": "P1", "property": "spontaneous polarisation and its reversal", "method": {"name": "r²SCAN, by the Berry phase along a path from a relaxed non-polar structure, at 0 K", "program": "The DFT code, with our own scripts for that structure, the path, the branch and the barrier", "known_error": "No measurement tests this route's polarisation, but those of 22 ferroelectric phases were typically 28% from the measured ones in our tests."}, "notes": ["The polarisation by this route is the change from the reference, a non-polar structure halfway to the reversed crystal, on the one branch that the Berry phase follows over 7 points of a path from there to the crystal, which are interpolated and not relaxed. It is the charge that this route carries, and one that moves other atoms, or turns whole molecules, can give another size or the opposite sign.", "The components add as vectors along the cell's oblique axes, and so aren't projections.", "The reference was relaxed with its symmetry held, and is given with its own axes, origin and order of sites.", "The ideal field comes from the path's steepest slope of the energy against the polarisation, with the whole crystal turning over at once. Real crystals switch at far lower fields, by moving the walls between domains, if they don't break down first.", "The search went on to far references, which take a large shear, or a shift of over 1.2 Å for some atom or 0.56 Å as a root mean square.", "Of four far references that were found, DFT was given only the two that a learned potential, PET-OMat, chose after relaxing each itself. No value here is the potential's.", "References were sought only in the crystal's primitive cell. An antipolar order that needs a larger cell wasn't tried, and could lie far lower, even below the crystal.", "The values leave out spin–orbit coupling.", "The remaining notes are on the crystal's structure and ground state.", "The gap in r²SCAN is typically 20 to 30% too narrow, by our tests."], "caution": "Some of these results are doubtful; see the notes after them.", "values": {"spontaneous_polarisation_μC_per_cm2": null, "switching_barrier_upper_bound_meV_per_atom": 77.6, "polar_well_depth_upper_bound_meV_per_atom": 74.2, "ideal_switching_field_upper_bound_MV_per_cm": 88.5, "polarisation_by_this_route_μC_per_cm2": 36.8, "its_components_along_the_axes_μC_per_cm2": {"a": -13.9, "b": 2.2, "c": 37.5}, "quanta_between_branches_μC_per_cm2": {"a": 44.6, "b": 50.8, "c": 67.7}, "shifts_along_the_polarisation_Å": {"Ta1": 0.09, "Ta2": 0.49, "Te1": 0.13, "Te2": 0.08, "O1": -0.57, "O2": -0.22, "O3": -0.1, "O4": 0.2, "O5": -0.04, "O6": 0.3, "O7": 0.01, "O8": 0.35, "O9": 0.16, "O10": -0.1}, "reference_band_gap_eV": 1.47, "reference_energy_above_the_crystal_meV_per_atom": 74.2, "reference_structure": {"space_group": "P-1", "cell": {"a": 5.265, "b": 5.331, "c": 7.443, "alpha": 71.39, "beta": 69.46, "gamma": 74.14}, "sites": [["Ta", "2i", 0.4885, 0.5182, 0.2732], ["Te", "1a", 0, 0, 0], ["Te", "1b", 0, 0, 0.5], ["O", "2i", 0.1569, 0.8601, 0.2208], ["O", "2i", 0.2133, 0.3198, 0.3434], ["O", "2i", 0.2515, 0.7067, 0.8947], ["O", "2i", 0.2733, 0.2125, 0.8651], ["O", "2i", 0.3538, 0.7003, 0.5125]]}}, "structure": {"cell": {"a": 4.83, "b": 5.51, "c": 7.335, "alpha": 69.7, "beta": 73.77, "gamma": 76.38}, "sites": [["Ta", "1a", 0, 0, 0], ["Ta", "1a", 0.0314, 1.002, 0.5026], ["Te", "1a", 0.4866, 0.5218, 0.7205], ["Te", "1a", 0.5301, 0.506, 0.2197], ["O", "1a", 0.1669, 0.6626, 0.1496], ["O", "1a", 0.1944, 0.8272, 0.7694], ["O", "1a", 0.206, 0.2958, 0.8259], ["O", "1a", 0.3372, 0.2081, 0.3904], ["O", "1a", 0.3469, 0.6736, 0.4727], ["O", "1a", 0.6279, 0.3913, 0.9635], ["O", "1a", 0.6537, 0.8955, 0.0303], ["O", "1a", 0.7609, 0.7517, 0.6135], ["O", "1a", 0.7664, 0.2618, 0.6134], ["O", "1a", 0.9585, 0.0853, 0.2426]], "relaxed_in": "r²SCAN", "starting_structure": "a calculated one from the Alexandria database"}, "ground_state": {"method": "r²SCAN", "program": "dft", "energy_above_hull_meV_per_atom": 64, "magnetic_order": "none"}, "notes_on_the_results": {"notes": ["The polarisation is given as this route's and not as the crystal's, since the route breaks covalent bonds of O and Te, and so doesn't show that a field could reverse the crystal.", "The shifts of the crystal's sites run from the reference to the crystal, and are measured from the mean of the O atoms. The largest shift in any direction is 0.93 Å, of O.", "The path has a hump, 63% of the way from the crystal to the reference. It may be far smaller or absent on a better path, and another route could be easier. Without the hump, the barrier would be the reference's own height.", "The path has a gap at every point that was calculated.", "Another reference, in space group P-1, lies 272 meV per atom above the crystal. Its unrelaxed path's barrier is 272 meV per atom. By that route the polarisation would be 128 μC/cm² along [−1 0.45 −0.41], since other atoms end in other places, and so more or less charge is carried across the crystal.", "Another reference, in space group P-1, lies 103 meV per atom above the crystal. It gives no polarisation, since it has no gap, or one under 0.15 eV, in r²SCAN (whose gaps are usually too narrow).", "Another reference, in space group P-1, lies 254 meV per atom above the crystal. It gives no polarisation, since it has no gap, or one under 0.15 eV, in r²SCAN (whose gaps are usually too narrow).", "A far one, in space group P-1, lies 177 meV per atom above the crystal. It gives no polarisation, since on the way to it the gap closes, or falls under 0.15 eV, in r²SCAN (whose gaps are usually too narrow)."]}, "run_times": {"this_property": ["r²SCAN relaxation, 12 runs (14 atoms): from 6 s (60 k-points, 2 steps) to 24 s (245 k-points, 5 steps) on 16 vCPUs, summing to 3.0 min.", "r²SCAN single point, 6 runs (14 atoms): from 7 s (245 k-points) to 25 s (540 k-points) on 16 vCPUs (AMD EPYC), summing to 87 s.", "r²SCAN single point with band energies, 9 runs (14 atoms): from 7 s (140 k-points, bands at 15 k-points) to 17 s (140 k-points, bands at 429 k-points) on 16 vCPUs (AMD EPYC), summing to 92 s.", "r²SCAN single point with band energies (14 atoms, 60 k-points, bands at 15 k-points): 14 s on 4 vCPUs (Intel Xeon).", "r²SCAN single point with Berry-phase polarisation, 20 runs (14 atoms): from 8 s (245 k-points) to 55 s (315 k-points) on 16 vCPUs, summing to 6.9 min.", "The learned potential PET-OMat, screening of polarisation-switching paths (14 atoms, 4 paths): 27 s on 4 vCPUs (Intel Xeon).", "r²SCAN single point with Berry-phase polarisation, stopped by an error, 2 runs (14 atoms, 315 k-points): 30 to 47 s each on 16 vCPUs.", "Together these used 3.8 vCPU-hours."]}}